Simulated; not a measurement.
{"formula": "TiBe12", "space_group": "I4/mmm", "property": "a first look at the mean thermal expansion and, from orthorhombic up, each axis's", "method": {"name": "quasi-harmonic phonons in a learned potential, starting from the crystal as relaxed in r²SCAN", "program": "the learned potential PET-OMAD", "settings": {"potential": "PET-OMAD"}, "run_in": "PET-OMAD", "by_quantity": ["bulk modulus: PET-OMAD, Reuss's bound at 300 K, on a structure that the potential relaxed and DFT didn't", "Grüneisen parameter: PET-OMAD, quasi-harmonic to first order, on a structure that the potential relaxed and DFT didn't, at 300 K", "heat capacity: PET-OMAD, quasi-harmonic to first order, at constant pressure, on a structure that the potential relaxed and DFT didn't, at 300 K", "linear thermal expansion: PET-OMAD, quasi-harmonic to first order, on a structure that the potential relaxed and DFT didn't, at 300 K; a mean over directions"], "in_general": "The potential, not DFT, relaxes the crystal, whose phonons are calculated with it pulled and pushed. Grüneisen's relation gives the expansion, at the volume of 0 K. A potential's phonons can change erratically with strain. Which axis expands most is often wrong. The potential gives the forces and stresses. Our own scripts relax the crystal and take its compliance and force constants by finite differences, phonopy interpolates those, and the scripts sum over the modes.", "caveats": ["In our test PET-OMAD ranked the axes rightly for only 11 of 22 crystals. It leaves out electrons, spins, defects, melting and other changes of phase, and any anharmonicity beyond the modes' shift with strain.", "This first-order formula was chosen here over the full quasi-harmonic one because it matched measured expansions better, and this crystal may have been among those compared."]}, "caution": "Some of these results are doubtful; see the notes after them.", "structure": {"cell": {"a": 7.321, "c": 4.151}, "sites": [["Ti", "2a", 0, 0, 0], ["Be", "8f", 0.25, 0.25, 0.25], ["Be", "8i", 0.3512, 0, 0], ["Be", "8j", 0.2829, 0.5, 0]], "relaxed_in": "r²SCAN", "starting_structure": "a calculated one from the Materials Project"}, "values": {"mean_linear_thermal_expansion_at_300_K_by_a_learned_potential_in_10⁻⁶/K": 10.9, "mean_linear_thermal_expansion_from_300_to_1000_K_by_a_learned_potential_in_10⁻⁶/K": null, "mean_Grüneisen_parameter_at_300_K_by_a_learned_potential": 1.2, "thermal_pressure_coefficient_at_300_K_by_a_learned_potential_in_MPa/K": 3.77, "Reuss_bulk_modulus_at_300_K_by_a_learned_potential_in_GPa": "114.8 (and 117.4 at 0 K without vibrations)", "heat_capacity_at_constant_pressure_at_300_K_by_a_learned_potential_in_J/(K·mol_of_atoms)": 16.6, "thermal_expansion_along_a_at_300_K_by_a_learned_potential_in_10⁻⁶/K": 7.1, "thermal_expansion_along_b_at_300_K_by_a_learned_potential_in_10⁻⁶/K": 7.1, "thermal_expansion_along_c_at_300_K_by_a_learned_potential_in_10⁻⁶/K": 18.5}, "notes_on_the_results": {"notes": ["Thermal expansion, quasi-harmonic to first order, in the learned potential PET-OMAD, which learned PBEsol. The potential itself relaxed the crystal, to 8.50 Å³ per atom, and every value here is for that structure, which DFT didn't relax. The phonons are on a dense mesh, with the crystal pulled and pushed a little. The axes are those of its cell in I4/mmm, with a = 7.30 and c = 4.14 Å. The values along them are very unsure: the length of our pulls alone can part two equivalent directions by 10 × 10⁻⁶/K, as it did when hcp Zr was treated as orthorhombic. In our test PET-OMAD ranked the axes rightly for only 11 of 22 crystals. It leaves out electrons, spins, defects, melting and other changes of phase, and any anharmonicity beyond the modes' shift with strain.", "At 300 K the mean linear coefficient is 10.9 × 10⁻⁶/K: 7.1 across c and 18.5 along c. The mean coefficient is 1.8 at 100 K, 7.2 at 200 K, 12.9 at 400 K, 14.1 at 500 K and 15.2 at 700 K. By 1000 K its length along an axis has changed by over 1.7%, beyond which this first-order theory isn't trusted. At face value, and if the crystal stays solid, it gives an average of 14.5 from 300 to 1000 K, which isn't counted as a result. The modes and the stiffness are kept as at 0 K, so a real crystal's coefficient usually rises further when hot.", "At 300 K the coefficient is the mean Grüneisen parameter, 1.20, times the heat capacity, 3.15 J/(K cm³), over three times the bulk modulus, 115.3 GPa by Reuss's bound, all at the volume that zero-point motion gives at 0 K. The first two multiply to the thermal pressure coefficient, by which the pressure rises at fixed volume: 3.77 MPa/K.", "The lowest third of the modes, at 311 cm⁻¹ on average and with 78% of their kinetic energy on Be, have a Grüneisen parameter of 1.25, and add 4.8 × 10⁻⁶/K to the mean coefficient. For the middle third (475 cm⁻¹, 99% on Be) those are 1.14 and 3.5, and for the highest (644 cm⁻¹, 100% on Be) 1.19 and 2.6.", "If the cell were held, the thermal pressure would grow by 2.94 across c and 5.30 along c, in MPa/K. The compliances that turn that into strain, at the volume of 0 K, are S₁₁ + S₁₂ = 3.31, S₁₃ = −0.50 and S₃₃ = 4.05 per TPa.", "Zero-point motion changes the static crystal's volume by +1.71%, and warming to 300 K by a further +0.43%. That takes the bulk modulus from the static crystal's 117.4 GPa to 114.8. The heat capacity at 300 K is 16.4 J/(K·mol of atoms) at constant volume, and 16.6 at constant pressure."], "on_the_method": {"caveats": ["The phonons are on a dense mesh, with the crystal pulled and pushed a little. The axes are those of its cell in I4/mmm, with a = 7.30 and c = 4.14 Å. The values along them are very unsure: the length of our pulls alone can part two equivalent directions by 10 × 10⁻⁶/K, as it did when hcp Zr was treated as orthorhombic."]}}, "run_times": {"this_calculation": ["The learned potential PET-OMAD, relaxation (13 atoms): 10 s on 4 vCPUs (AMD EPYC).", "The learned potential PET-OMAD, relaxation, and quasi-harmonic phonons in supercells (13-atom unit cell): 2.3 min on 4 vCPUs (AMD EPYC).", "Together these used 9.7 vCPU-minutes."]}}